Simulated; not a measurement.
{"formula": "CrPd14Cu", "space_group": "P4/mmm", "property": "orbital make-up of the electronic states", "method": {"name": "r²SCAN, with Löwdin's projections of the states", "program": "our DFT code", "known_error": "In our tests on 61 crystals, our DFT code and VASP agreed within 0.05 eV on a centre and 1 point on a share nine times in ten, but another choice of orbitals often changes a share by 10 to 60% of itself, and typically moves a centre by 0.1 eV, or by 0.3 for an early metal's d and 0.7 for a metal's p."}, "notes": ["Our DFT code projects the states on free atoms' orbitals, made orthogonal by Löwdin's method, and our own script averages over energy, so counts and shares are approximate.", "A shell's centre is the mean energy of the middle 80% of its filled states, over all its element's atoms, and its marks are the means around their 10% and 90% points. Its count includes its share of the bonds, so a formally empty shell has one too.", "Energies are from the Fermi level, and states are counted down to −12 eV, or −17 for Cr 3d. A shell may have gaps between its marks, so its centre is a mean and needn't be a level. Weight in a distant band can pull a mark far out, and the centre too.", "Densities of states are of both spins, and are converged to about 5%, except beside narrow peaks and in dips. Those at the Fermi level are averaged over about 0.1 eV, so beside a steep edge they take in its tail.", "The rest of the states lies in shells that aren't named, such as most elements' outer s, or in no orbital, as between the atoms. Most metals' empty p shells aren't projected on, so their neighbours' counts and shares take in part of that weight.", "The remaining notes are on the crystal's structure and ground state.", "r²SCAN puts the magnetic metals Cr, Fe and Co too low in energy beside many of their compounds, so one that has been made can seem unstable, most of all where that element is among its competing phases.", "r²SCAN can give a metal moments that are too large, or that the real one lacks, and can choose the wrong order."], "structure": {"cell": {"a": 5.501, "c": 7.763}, "sites": [["Cr", "1a", 0, 0, 0], ["Pd", "1b", 0, 0, 0.5], ["Pd", "1d", 0.5, 0.5, 0.5], ["Pd", "2e", 0, 0.5, 0.5], ["Pd", "2f", 0, 0.5, 0], ["Pd", "8r", 0.2499, 0.2499, 0.2439], ["Cu", "1c", 0.5, 0.5, 0]], "relaxed_in": "r²SCAN", "starting_structure": "a calculated one from the Alexandria database"}, "values": {"filled_shells": {"Cr 3d": {"electrons_per_atom": 4.7, "centre_eV": -2.02, "lower_mark_eV": -4.4, "upper_mark_eV": -0.3}, "Pd 4d": {"electrons_per_atom": 9.3, "centre_eV": -2.62, "lower_mark_eV": -4.7, "upper_mark_eV": -0.6}, "Cu 3d": {"electrons_per_atom": 9.8, "centre_eV": -1.97, "lower_mark_eV": -3.6, "upper_mark_eV": -0.7}}, "states_at_the_fermi_level_per_eV_per_atom": 1.34, "mean_states_per_eV_per_atom_in_ranges_from_the_fermi_level": {"−1.5 to 0 eV": 1.77, "−0.3 to 0 eV": 1.64, "0 to 0.3 eV": 1.04, "0 to 1.5 eV": 0.45}, "shares_at_the_fermi_level_percent": {"Pd 4d": 85, "Cr 3d": 9, "Cu 3d": 1, "the rest": 5}, "states_at_the_fermi_level_per_eV_per_atom_of_its_element": {"Cr 3d": 1.84, "Pd 4d": 1.3, "Cu 3d": 0.28}}, "ground_state": {"method": "r²SCAN", "program": "our DFT code", "energy_above_hull_meV_per_atom": 5, "magnetic_order": "ferromagnetic"}, "notes_on_the_results": {"notes": ["Within 1.5 eV of the Fermi level the density of states, per eV and atom and averaged over about 0.1 eV, is highest (2.00) at −1.40 eV. Within 1.5 eV of the Fermi level it is lowest (0.26) at +1.15 eV."]}, "run_times": {"this_property": ["Our DFT code, r²SCAN single point with density of states (16 atoms, 245 k-points, 1,296-point k-mesh for the density of states, spin-polarised): 86 s on 16 vCPUs (AMD EPYC)."]}}